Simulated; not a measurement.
{"formula": "HfZr2N3", "space_group": "P-3m1", "property": "optical response and colour of a metal", "method": {"name": "r²SCAN", "program": "dft", "known_error": "In our tests on 21 metals, its reflectance near 633 nm missed the measured one by 4 percentage points in the median, but by 19 to 28 in copper, TiN and AuAl₂, and in an earlier test by 38 in VN."}, "notes": ["The spectrum is that of independent particles, without local fields or spin–orbit coupling. The free electrons' damping isn't calculated, but taken as 0.1 eV. The transitions between bands are smeared by 0.1 eV, and their lifetimes, which would smooth peaks and dips, are left out.", "A reflectance is a flat surface's at normal incidence, and the colour is that of its mirror reflection in daylight. They and ε are means over polarisations. The film is free-standing and has that mean ε, and the sunlight is AM1.5G. The sphere is far smaller than the wavelength, and a value for a range is a mean over photon energy.", "The lowest plasmon is taken as the first energy at which ε₁ rises through zero with an ε₂ under 2, or under 5 if that zero is sharp. The strongest peak of energy loss can lie far higher."], "values": {"unscreened_plasma_energy_of_free_electrons_eV": 8.14, "least_unscreened_plasma_energy_over_polarisations_eV": 7.85, "polarisation_of_plasmon_and_onset": "none, as they are those of the mean ε", "lowest_plasmon_eV": 3.36, "interband_onset_eV": null, "width_of_clear_window_above_plasmon_eV": 0.15, "reflectance_percent": {"450 nm": 82, "550 nm": 92, "633 nm": 94, "650 nm": 95}, "permittivity_at_633_nm": {"ε1": -15, "ε2": 1.8}, "interband_ε2": {"0.5 eV": 68, "0.75 eV": 15, "1 eV": 5.8, "1.25 eV": 3.0, "1.5 eV": 1.8, "2 eV": 0.94, "3 eV": 0.76, "5 eV": 3.1}, "plasmonic_quality_−ε1/ε2_at_633_nm": 8.3, "colour_CIELAB": {"L*": 97, "a*": -2, "b*": 8, "C*": 8}, "sunlight_absorbed_by_an_opaque_piece_percent": 10, "daylight_through_a_10_nm_film_percent": 63, "width_of_hyperbolic_range_eV": 0.0, "absorption_of_a_small_sphere_in_water_um2_per_um3": {"400 to 700 nm": 70, "700 to 1350 nm": 0.65}, "mean_interband_ε2_from_800_to_2500_nm": 12}, "structure": {"cell": {"a": 3.227, "c": 7.921}, "sites": [["Hf", "1a", 0, 0, 0], ["Zr", "2d", "1/3", "2/3", 0.3346], ["N", "1b", 0, 0, 0.5], ["N", "2d", "1/3", "2/3", 0.8406]], "relaxed_in": "r²SCAN", "starting_structure": "a calculated one from the Open Quantum Materials Database"}, "ground_state": {"method": "r²SCAN", "program": "dft", "energy_above_hull_meV_per_atom": 40, "magnetic_order": "none"}, "notes_on_the_results": {"notes": ["The free electrons' plasma energy is 8.14 eV (8.3 across c and 7.9 along c). With the transitions between bands, the lowest plasmon lies at 3.36 eV, where the mean ε₁ rises through zero and ε₂, with the free electrons' part, is 1.1. By axis, the lowest plasmons are: 3.36 eV across c and 3.38 eV along c.", "The mean ε₂ of the transitions between bands is already over 1 at 0.3 eV, the lowest energy that is looked at, so no onset is given. But it falls under 1 higher up. Counting only energies below 5 eV, it stays there longest from 1.90 eV, and that stretch ends at 3.51 eV. It stays under 1 from the plasmon up to 3.51 eV, which is a clear window of 0.15 eV.", "Between 0.5 and 5 eV, a small sphere of it in water absorbs with its most prominent peak at 2.83 eV, where its cross-section for each volume is 283 μm² per μm³ and ε is −3.4 + 1.0i for the polarisation that absorbs most. The sphere's plasmon needs ε₁ near −3.5 and a small ε₂."]}, "run_times": {"this_property": ["r²SCAN single point with independent-particle optics (6 atoms, 882 k-points, 39 empty bands): 15 min on 4 vCPUs (Intel Xeon)."]}}